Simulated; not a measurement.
{"formula": "Sr2La2CuMnO8", "space_group": "C2/m", "property": "magnetic ground state among collinear orders", "method": {"name": "r²SCAN+U (U = 3 eV on Cu and 1.7 eV on Mn)", "program": "dft", "known_error": "On oxides and halides with a U in our tests, it told rightly whether a magnet has a net moment or is an antiferromagnet in 158 of 184, missed measured ordered moments by 0.3 μB on average, and gave an order to 10 of 11 that really have none. Its competing phases and elements may have used any of our builds. Put on one zero, their energies agreed within 0.13 meV per atom in nine of ten, but about one magnetic run in fifty ended in another state."}, "notes": ["The moments are spins alone, and a site's is that within a sphere whose radius is about 0.4 of its atom's shortest bond.", "A label such as O3 counts that element's sites, in the structure's order.", "In our tests on ten oxides and oxychlorides of divalent Cu, the gap in r²SCAN with a U missed measured ones by 0.4 eV on average, and was from 1.0 too narrow to 0.4 too wide.", "Where Cu is beyond divalent, the gap and the moments can be false: r²SCAN with a U gave both to LaCuO₃, whose films are paramagnetic metals (Wang et al., arXiv:2504.07369, 2025)."], "caution": "Some of these results are doubtful; see the notes after them.", "structure": {"cell": {"a": 13.447, "b": 3.785, "c": 15.249, "beta": 106.96}, "sites": [["Sr", "4i", 0.3531, 0, 0.2167], ["Sr", "4i", 0.3572, 0, 0.9635], ["La", "4i", 0.3606, 0, 0.4641], ["La", "4i", 0.3648, 0, 0.7113], ["Cu", "4i", 0.0062, 0, 0.6277], ["Mn", "4i", 0.0045, 0, 0.8767], ["O", "2a", 0, 0, 0], ["O", "2c", 0, 0, 0.5], ["O", "4i", 0.0033, 0, 0.7552], ["O", "4i", 0.1516, 0, 0.1683], ["O", "4i", 0.1562, 0, 0.9156], ["O", "4i", 0.1805, 0, 0.4199], ["O", "4i", 0.187, 0, 0.6655], ["O", "4i", 0.501, 0, 0.8755], ["O", "4i", 0.4989, 0, 0.3746]], "relaxed_in": "r²SCAN+U (U = 3 eV on Cu and 1.7 eV on Mn)", "starting_structure": "a calculated one from the Alexandria database"}, "values": {"magnetic_order": "antiferromagnetic", "kind_of_order_is_decided_in_this_method": true, "net_moment_μB_per_formula_unit": 0.0, "site_moments_μB": {"Cu": [0.6, -0.6], "Mn": [2.57, -2.57], "O3": [0.03, -0.03], "O4": [0.03, -0.03]}, "list_of_orders": [{"order": "the ground state's order (spins opposed in none of the Cu–Mn pairs at 3.79 Å, all of the Cu–Cu pairs at 3.80 Å, all of the Mn–Mn pairs at 3.81 Å and all of the Cu–Cu pairs at 3.84 Å)", "energy_meV_per_magnetic_atom": -63}, {"order": "spins opposed in none of the Cu–Mn pairs at 3.79 Å, all of the Cu–Cu pairs at 3.80 Å, 2/3 of the Mn–Mn pairs at 3.81 Å and all of the Cu–Cu pairs at 3.84 Å", "energy_meV_per_magnetic_atom": -63}, {"order": "spins opposed in none of the Cu–Mn pairs at 3.79 Å, all of the Cu–Cu pairs at 3.80 Å, all of the Mn–Mn pairs at 3.81 Å and none of the Cu–Cu pairs at 3.84 Å", "energy_meV_per_magnetic_atom": -41}, {"order": "spins opposed in all of the Cu–Mn pairs at 3.79 Å, all of the Cu–Cu pairs at 3.80 Å, all of the Mn–Mn pairs at 3.81 Å and all of the Cu–Cu pairs at 3.84 Å", "energy_meV_per_magnetic_atom": -33}, {"order": "parallel spins", "energy_meV_per_magnetic_atom": 0}, {"order": "Cu opposed to Mn (spins opposed in all of the Cu–Mn pairs at 3.79 Å, none of the Cu–Cu pairs at 3.80 Å, none of the Mn–Mn pairs at 3.81 Å and none of the Cu–Cu pairs at 3.84 Å)", "energy_meV_per_magnetic_atom": 26}]}, "ground_state": {"method": "r²SCAN+U", "program": "dft", "energy_above_hull_meV_per_atom": 7}, "notes_on_the_results": {"notes": ["By their coarse meshes of k-points, the list's energies can be several meV off.", "Spins are opposed in all of the Cu–Cu pairs at 3.78 Å and in all of the Mn–Mn pairs at 3.79 Å. The pairs that O bridges at over 140° are Cu–O–Cu at 3.78 Å (176°) and 3.85 Å (180°), all opposed; Mn–O–Mn at 3.79 Å (177 to 180°), all opposed; and Cu–O–Mn at 3.80 Å (178°), all parallel.", "This is the lowest state found from 27 collinear starts. The list's distances and energies, per Cu or Mn atom, are from rougher runs with fewer k-points, on the structure relaxed from parallel spins. With the two compared states relaxed and with the full k-points, this state lies 78 meV per Cu or Mn atom below parallel spins. The list leaves out further states, from −41 up. In the list, the states at 0 and +26 are metals.", "The electrons with a U may settle in several states, and this is the lowest that a search found in this cell."]}}